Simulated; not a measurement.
{"formula": "PuCoAl", "space_group": "Amm2", "property": "Bader charges", "method": {"name": "r²SCAN, with Bader's analysis of the density", "program": "our DFT code", "known_error": "In our tests on over 100 crystals, our DFT code's and VASP's mean charges of an element differed by 0.01 e in the median, and by about 0.3 e at most, in perchlorates, where our DFT code's match a calculation with all the electrons."}, "notes": ["Sites are numbered by element in the order of the structure's list, and are given only where an element's atoms differ by 0.05 e or more.", "A Bader charge is not an oxidation state: in a salt it's usually smaller, and in an alloy it also counts how the atoms share the space.", "Our own script averages the atoms' charges, and gives any maximum of the density on a bond between two like atoms of a non-metal or metalloid to those atoms.", "Electrons between the atoms, as in an electride, count as an atom's unless the density has a maximum there.", "The values leave out spin–orbit coupling.", "The remaining notes are on the crystal's structure and ground state.", "r²SCAN puts the magnetic metals Cr, Fe and Co too low in energy beside many of their compounds, so one that has been made can seem unstable, most of all where that element is among its competing phases.", "A partly filled 5f shell has several states in r²SCAN, and a calculation can end in one that is up to 0.1 eV per atom above the lowest, with another gap and another ranking of the magnetic orders. In our tests, r²SCAN's volumes for metals with moments on plutonium ran from 6% too small to 10% too large. An order of the 5f electrons can distort a crystal far more here than it really does: in our tests it strained a cubic one by 3.5%.", "The ground state's moments on plutonium are the spins alone, without the orbital moments that spin–orbit coupling brings. The real moments on plutonium, and their order, may be quite different, and in many such metals they vanish.", "DFT can miss strong correlation in the 5f bands of plutonium, so the real states at the Fermi level may be quite different.", "r²SCAN can give a metal moments that are too large, or that the real one lacks, and can choose the wrong order."], "caution": "The crystal's structure or ground state is in some doubt; see the notes after the results.", "structure": {"cell": {"a": 3.98, "b": 11.695, "c": 6.759}, "sites": [["Pu", "2a", 0, 0, 0], ["Pu", "4d", 0, 0.2067, 0.3452], ["Co", "2a", 0, 0, 0.5636], ["Co", "4e", 0.5, 0.1564, 0.0666], ["Al", "2b", 0.5, 0, 0.3393], ["Al", "4e", 0.5, 0.1167, 0.6823]], "relaxed_in": "r²SCAN", "starting_structure": "a calculated one from the Materials Project"}, "values": {"mean_charges_e": {"Pu": 0.93, "Co": -1.83, "Al": 0.9}, "charges_of_unlike_sites_e": {"Pu1": 0.88, "Pu2": 0.96, "Co1": -2.72, "Co2": -1.38, "Al1": 1.13, "Al2": 0.79}, "mean_basin_volumes_Å3": {"Pu": 20.7, "Co": 20.3, "Al": 11.4}}, "ground_state": {"method": "r²SCAN", "program": "our DFT code", "energy_above_hull_meV_per_atom": 94, "magnetic_order": "antiferromagnetic"}, "notes_on_the_results": {"notes": ["The remaining notes are on the crystal's structure and ground state.", "The crystal's relaxation began in space group P-62m with 9 atoms in the primitive cell, and didn't keep that symmetry.", "Another structure of this formula, one built by analogy with a form of CeCoAl, in space group C2/m, lies 9 meV per atom below the crystal.", "Against the structure on which the magnetic orders were first compared, the lowest one's relaxation strains the crystal by up to 2.4% and shifts atoms by up to 0.12 Å."]}, "run_times": {"this_property": ["Our DFT code, r²SCAN single point with Bader charges (18 atoms, 416 k-points, spin-polarised): 6.0 min on 16 vCPUs (AMD EPYC)."]}}